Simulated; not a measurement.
{"series": "The resistance of the Σ43 (335)[1-10] symmetric tilt boundary in cubic conductors", "what_changes": "the conductor, and with it any crystal structure and the boundary's lowest form, such as which element lies on its plane", "about": "These values are gathered from the members' own records, and the series may have further members that aren't given here. A pair of members is compared in the methods that have both. The methods disagree on it if two put it in opposite orders, each by more than any stated margin, and it's otherwise too close to tell if one is within that margin. Signs are counted likewise. A percentage is null where the mean size is within the margin. Agreement between methods doesn't show that they're right.", "quantities": [{"quantity": "the specific resistance at 300 K, in fΩ m²", "methods_and_checks": [{"for": ["Cu (fcc)", "Ag (fcc)", "Al (fcc)", "Mo (bcc)", "Rh (fcc)"], "about": "Landauer transmission from plane-wave DFT, in r²SCAN, PBEsol and LAK (the meta-GGA of Lebeda, Aschebrock and Kümmel), across one flat, ordered boundary that r²SCAN relaxed from potentials' proposals. The resistance leaves out the perfect crystals' ballistic one. This method missed its lab check. As a share of what measured polycrystals show for each boundary crossed, which is itself uncertain by up to twofold, the median resistance of clean coincidence boundaries was about 90% in Al, 20% in Cu and 20% in Ni. Against less certain measurements it was about 50% in Au and 80% in Mo. Aluminium's coherent twin resisted 9 times as much as in its one measurement, in each of two programs. Earlier studies by this method missed too, as real boundaries in bulk metals resisted more than the calculated ones."}, {"for": ["Au (fcc)", "Ir (fcc)", "Ta (bcc)", "W (bcc)"], "about": "Landauer transmission from plane-wave DFT, in r²SCAN, PBEsol, LAK (the meta-GGA of Lebeda, Aschebrock and Kümmel) and PBEsol+SOC (with spin–orbit coupling), across one flat, ordered boundary that r²SCAN relaxed from potentials' proposals. The resistance leaves out the perfect crystals' ballistic one. This method missed its lab check. As a share of what measured polycrystals show for each boundary crossed, which is itself uncertain by up to twofold, the median resistance of clean coincidence boundaries was about 90% in Al, 20% in Cu and 20% in Ni. Against less certain measurements it was about 50% in Au and 80% in Mo. Aluminium's coherent twin resisted 9 times as much as in its one measurement, in each of two programs. Earlier studies by this method missed too, as real boundaries in bulk metals resisted more than the calculated ones."}, {"for": ["CoAl (CsCl type)"], "about": "The resistance leaves out the perfect crystals' ballistic one. We found no usable measurement of the resistance of a boundary or fault in such a compound. On elemental metals' clean boundaries this method missed its lab check, as in earlier studies, since real polycrystals resisted up to several times as much."}, {"for": ["CoSi2 (fluorite)", "NiAl (CsCl type)", "NiSi2 (fluorite)", "RhAl (CsCl type)", "RuAl (CsCl type)", "TiC (rock salt)", "TiN (rock salt)", "ZrN (rock salt)"], "about": "Landauer transmission from plane-wave DFT, in r²SCAN, PBEsol and LAK (the meta-GGA of Lebeda, Aschebrock and Kümmel), across one flat, ordered boundary that r²SCAN relaxed from potentials' proposals. The resistance leaves out the perfect crystals' ballistic one. We found no usable measurement of the resistance of a boundary or fault in such a compound. On elemental metals' clean boundaries this method missed its lab check, as in earlier studies, since real polycrystals resisted up to several times as much."}, {"for": ["HfN (rock salt)", "IrAl (CsCl type)", "TaC (rock salt)"], "about": "Landauer transmission from plane-wave DFT, in r²SCAN, PBEsol, LAK (the meta-GGA of Lebeda, Aschebrock and Kümmel) and PBEsol+SOC (with spin–orbit coupling), across one flat, ordered boundary that r²SCAN relaxed from potentials' proposals. The resistance leaves out the perfect crystals' ballistic one. We found no usable measurement of the resistance of a boundary or fault in such a compound. On elemental metals' clean boundaries this method missed its lab check, as in earlier studies, since real polycrystals resisted up to several times as much."}, {"for": ["Ni (fcc)"], "about": "The resistance leaves out the perfect crystals' ballistic one. In a magnet each spin's resistance is found alone, and the two are combined in parallel. This method missed its lab check. As a share of what measured polycrystals show for each boundary crossed, which is itself uncertain by up to twofold, the median resistance of clean coincidence boundaries was about 90% in Al, 20% in Cu and 20% in Ni. Against less certain measurements it was about 50% in Au and 80% in Mo. Aluminium's coherent twin resisted 9 times as much as in its one measurement, in each of two programs. Earlier studies by this method missed too, as real boundaries in bulk metals resisted more than the calculated ones."}, {"for": ["Pd (fcc)"], "about": "The resistance leaves out the perfect crystals' ballistic one. This method missed its lab check. As a share of what measured polycrystals show for each boundary crossed, which is itself uncertain by up to twofold, the median resistance of clean coincidence boundaries was about 90% in Al, 20% in Cu and 20% in Ni. Against less certain measurements it was about 50% in Au and 80% in Mo. Aluminium's coherent twin resisted 9 times as much as in its one measurement, in each of two programs. Earlier studies by this method missed too, as real boundaries in bulk metals resisted more than the calculated ones."}, {"for": ["Pt (fcc)"], "about": "The resistance leaves out the perfect crystals' ballistic one. This method missed its lab check. As a share of what measured polycrystals show for each boundary crossed, which is itself uncertain by up to twofold, the median resistance of clean coincidence boundaries was about 90% in Al, 20% in Cu and 20% in Ni. Against less certain measurements it was about 50% in Au and 80% in Mo. Aluminium's coherent twin resisted 9 times as much as in its one measurement, in each of two programs. Earlier studies by this method missed too, as real boundaries in bulk metals resisted more than the calculated ones."}], "members": [{"member": "Cu (fcc)", "r²SCAN": 0.14, "PBEsol": 0.139, "LAK": 0.145}, {"member": "Ag (fcc)", "note": "A lower candidate was set aside, since its grains had distorted to their middles or its relaxation hadn't ended. The bicrystal in which it was searched was distorted even in its grains' middles, so thicker grains may have another form.", "r²SCAN": 0.124, "PBEsol": 0.138, "LAK": 0.118}, {"member": "Al (fcc)", "r²SCAN": 0.345, "PBEsol": 0.295, "LAK": 0.36}, {"member": "Au (fcc)", "note": "A lower candidate was set aside, since its grains had distorted to their middles or its relaxation hadn't ended.", "r²SCAN": 0.2, "PBEsol": 0.216, "LAK": 0.184, "PBEsol+SOC": 0.243}, {"member": "CoAl (CsCl type)"}, {"member": "CoSi2 (fluorite)", "r²SCAN": 3.04, "PBEsol": 2.89, "LAK": 3.19}, {"member": "HfN (rock salt)", "note": "In the transmission's longer slab r²SCAN leaves a force of 0.12 eV/Å on a relaxed atom.", "r²SCAN": 2.57, "PBEsol": 2.29, "LAK": 2.75, "PBEsol+SOC": 2.3}, {"member": "Ir (fcc)", "r²SCAN": 0.598, "PBEsol": 0.591, "LAK": 0.625, "PBEsol+SOC": 0.641}, {"member": "IrAl (CsCl type)", "note": "In r²SCAN, PBEsol, LAK and PBEsol+SOC: a crystal's potential in the slab strays from its bulk's by over 0.15 eV somewhere, so the slab may be too short. In the transmission's longer slab r²SCAN leaves a force of 0.15 eV/Å on a relaxed atom.", "r²SCAN": 3.93, "PBEsol": 3.42, "LAK": 5.46, "PBEsol+SOC": 4.47}, {"member": "Mo (bcc)", "note": "In the transmission's longer slab r²SCAN leaves a force of 0.14 eV/Å on a relaxed atom.", "r²SCAN": 0.699, "PBEsol": 0.664, "LAK": 0.744}, {"member": "Ni (fcc)"}, {"member": "NiAl (CsCl type)", "note": "Few or none of the search's random starts led straight to this form, so a lower one may well exist. The bicrystal in which it was searched was distorted even in its grains' middles, so thicker grains may have another form.", "r²SCAN": 0.505, "PBEsol": 0.484, "LAK": 0.534}, {"member": "NiSi2 (fluorite)", "r²SCAN": 3.6, "PBEsol": 2.88, "LAK": 4.25}, {"member": "Pd (fcc)"}, {"member": "Pt (fcc)"}, {"member": "Rh (fcc)", "note": "Few or none of the search's random starts led straight to this form, so a lower one may well exist.", "r²SCAN": 0.413, "PBEsol": 0.424, "LAK": 0.396}, {"member": "RhAl (CsCl type)", "note": "In the transmission's longer slab r²SCAN leaves a force of 0.11 eV/Å on a relaxed atom.", "r²SCAN": 2.68, "PBEsol": 2.6, "LAK": 2.84}, {"member": "RuAl (CsCl type)", "r²SCAN": 0.825, "PBEsol": 0.798, "LAK": 0.858}, {"member": "Ta (bcc)", "note": "Few or none of the search's random starts led straight to this form, so a lower one may well exist. A lower candidate was set aside, since its grains had distorted to their middles or its relaxation hadn't ended. The bicrystal in which it was searched was distorted even in its grains' middles, so thicker grains may have another form.", "r²SCAN": 0.559, "PBEsol": 0.531, "LAK": 0.602, "PBEsol+SOC": 0.542}, {"member": "TaC (rock salt)", "note": "In the transmission's longer slab r²SCAN leaves a force of 0.16 eV/Å on a relaxed atom.", "r²SCAN": 1.14, "PBEsol": 1.12, "LAK": 1.16, "PBEsol+SOC": 1.13}, {"member": "TiC (rock salt)", "r²SCAN": 20.3, "PBEsol": 17.6, "LAK": 21.1}, {"member": "TiN (rock salt)", "note": "In the transmission's longer slab r²SCAN leaves a force of 0.11 eV/Å on a relaxed atom.", "r²SCAN": 1.22, "PBEsol": 1.18, "LAK": 1.23}, {"member": "W (bcc)", "note": "In the transmission's longer slab r²SCAN leaves a force of 0.16 eV/Å on a relaxed atom.", "r²SCAN": 1.09, "PBEsol": 1.01, "LAK": 1.3, "PBEsol+SOC": 1.24}, {"member": "ZrN (rock salt)", "r²SCAN": 1.38, "PBEsol": 1.3, "LAK": 1.43}]}]}